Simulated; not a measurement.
{"formula": "K2Y2NpSe6", "space_group": "C2/m", "property": "refractive index and optical absorption", "method": {"name": "r²SCAN+rVV10 by independent particles, moved to HSE06's gap, without excitons, local fields, phonons or spin–orbit coupling", "program": "dft", "known_error": "We have no test on magnets, and in our tests on 54 other crystals with direct gaps over 1.2 eV, it missed the refractive index measured below the gap by 3% on average."}, "notes": ["In a magnet one shift for all transitions is crude, and those within an ion's own shell, which colour many such crystals, are missing. With Np, spin–orbit coupling could lower the edge by anything from almost nothing to about 1.2 eV, and no value from this spectrum is corrected for that. If p, d or f levels of Np form a band edge, spin–orbit coupling mixes them, which can brighten a weak or forbidden transition, though not one that parity forbids, and can shrink the spread between polarisations. r²SCAN+rVV10 misplaces the f levels of Np, so the transitions from or to them are unreliable.", "Spin–orbit coupling, which is left out, splits a partly filled f shell, and may change the gap and this spectrum markedly.", "The onsets share the error of HSE06's gap. We have no test on such magnets, and in our tests on four magnetic dioxides of actinides HSE06 missed the measured gap by 0.3 eV on average.", "The remaining notes are on the crystal's structure and ground state.", "A partly filled 5f shell has several states in r²SCAN, and a calculation can end in one that is up to 0.1 eV per atom above the lowest, with another gap and another ranking of the magnetic orders.", "The ground state's moments on neptunium are the spins alone, without the orbital moments that spin–orbit coupling brings. The real moments on neptunium, and their order, may be quite different, or they may vanish.", "r²SCAN puts the filled 5f levels of neptunium too high and the empty ones too low, so the real gap may be much wider than r²SCAN's.", "With spin–orbit coupling a gap in r²SCAN+rVV10 is usually too narrow, so it needn't be nearer the real one than the gap without.", "r²SCAN+rVV10 can choose the wrong magnetic order, or give one to a crystal that really has none."], "caution": "The crystal's structure or ground state is in some doubt; see the notes after the results.", "structure": {"cell": {"a": 7.175, "b": 12.411, "c": 8.04, "beta": 107.49}, "sites": [["K", "4g", 0, 0.1684, 0], ["Y", "4h", 0, 0.3335, 0.5], ["Np", "2c", 0, 0, 0.5], ["Se", "4i", 0.2602, 0, 0.296], ["Se", "8j", 0.2335, 0.1647, 0.7044]], "relaxed_in": "r²SCAN+rVV10", "starting_structure": "a calculated one from the Alexandria database"}, "values": {"refractive_index_at_long_wavelengths": 2.24, "electronic_permittivity": 5.01, "refractive_index_at_589_nm": 2.38, "refractive_index_at_589_nm_by_polarisation": {"perpendicular to the ab plane": 2.2, "along a": 2.46, "along b": 2.46}, "birefringence_at_long_wavelengths": 0.188, "birefringence_at_589_nm": 0.26, "abbe_number": null, "onset_of_direct_absorption_at_1_per_μm_eV": 2.75, "onset_above_band_gap_eV": 0.28, "onset_of_direct_absorption_at_10_per_μm_eV": 3.17, "direct_absorption_at_589_nm_per_μm": 0, "efficiency_of_an_ideal_solar_cell_0.5_μm_thick_by_direct_absorption_percent": 7.5}, "ground_state": {"method": "r²SCAN+rVV10", "program": "dft", "energy_above_hull_meV_per_atom": 22, "magnetic_order": "antiferromagnetic"}, "notes_on_the_results": {"notes": ["Every transition is moved up by 1.10 eV, which makes the least direct gap 2.59 eV, as in HSE06. The band gap in HSE06 is 2.47 eV, and without phonons nothing is absorbed between the two.", "The transition across r²SCAN+rVV10's least direct gap is forbidden or nearly so: its Kane energy 2|p|²/m is under 0.01 eV. The first transition at that point whose mean Kane energy is 1 eV or more lies 1.02 eV higher.", "Some polarisation reaches 1 per μm at 2.64 eV, and at 2.95 eV all of them do, a spread of 0.31 eV. The first polarisation lies along b and the last perpendicular to the ab plane, 90° apart. In between, the strongest absorption falls back to 1.4 per μm, at 2.72 eV.", "Up to 10 eV, the mean ε₂, smoothed by 0.1 eV, has peaks of 6.1 at 5.0 eV and 6.9 at 7.9 eV.", "The mean index rises by 0.1480 from 656 to 486 nm, for an Abbe number of 9.3, which doesn't count, since the crystal absorbs at or near those wavelengths.", "Sunlight (AM1.5G) offers 6.6 mA/cm² above the band gap of 2.47 eV, of which a film 500 nm thick on a mirror, with no reflection at its front, absorbs 3.8 by direct transitions. With only the radiative loss of a perfect absorber with that gap, a film's efficiency would be 7.5%.", "The remaining notes are on the crystal's structure and ground state.", "The ground state's band edges weren't searched for again with spin–orbit coupling, so its gap with that may be too wide."]}, "run_times": {"this_property": ["HSE06 single point with band energies, 2 runs (22 atoms, 12 k-points, bands at 6 k-points, spin-polarised): 15 to 16 min each on 32 vCPUs (Intel Xeon).", "PBEsol+U single point, 2 runs (22 atoms, 4 k-points, spin-polarised): 43 s to 1.9 min each on 4 vCPUs (Intel Xeon).", "PBEsol+U search for the lowest filling of the orbitals (22 atoms, 4 k-points, spin-polarised, light settings): 3.9 min on 4 vCPUs (Intel Xeon).", "r²SCAN+rVV10 single point with independent-particle optics, 2 runs (22 atoms, 64 k-points, spin-polarised): 93 s (1 k-point for the optics, 80 empty bands) and 51 min (163 empty bands, k·p interpolation between the k-points) on 16 vCPUs (AMD EPYC).", "Together these used 31 vCPU-hours."]}}